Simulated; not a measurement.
{"formula": "MgCd3Te4", "space_group": "I-42m", "property": "Pockels effect", "method": {"name": "r²SCAN perturbation theory for χ⁽²⁾, the Raman tensors and the Born charges, and r²SCAN+rVV10 finite displacements for the vibrations at Γ, in a clamped cell at 0 K and at low optical frequency", "program": "The DFT code, with our own scripts for combining those by Veithen, Gonze and Ghosez's formula", "known_error": "In our tests on ten bulk crystals with gaps over 1.5 eV in r²SCAN, a main entry was typically 16% from the measured one and 0.6 to 1.3 times it, but three or four times off against films of AlN and GaN, and other entries were rougher."}, "notes": ["r is in Voigt's notation, with x, y and z along a, b and c. Symmetry gives the entries that aren't listed, and all change sign in the inverted crystal.", "Each largest value is over all polarisations of the light and directions of the field. The field's sense, which isn't given, is the one that makes r positive, and its parts' signs follow that.", "A field E changes the refractive index n by −n³rE/2.", "The values leave out spin–orbit coupling.", "The remaining notes are on the crystal's structure and ground state.", "The gap in r²SCAN+rVV10 is typically 20 to 30% too narrow, by our tests.", "With spin–orbit coupling a gap in r²SCAN+rVV10 is usually too narrow, so it needn't be nearer the real one than the gap without."], "values": {"largest_r_pm_per_V": 5.32, "largest_n3r_pm_per_V": 91.6, "largest_n3r_over_the_permittivity_along_the_field_pm_per_V": 9.68, "of_the_largest_r": {"light_polarised": "at θ = 55° from z and φ = 45° from x", "field": "at θ = 54° from z and φ = 45° from x", "electrons_part_pm_per_V": 4.47, "ions_part_pm_per_V": 0.84, "clamped_permittivity_along_the_field": 9.46, "vibrations_that_give_most": [{"frequency_cm-1": 56, "part_pm_per_V": 0.18, "kinetic_energy": "52% on Te and 43% on Cd"}, {"frequency_cm-1": 128, "part_pm_per_V": 0.17, "kinetic_energy": "78% on Cd and 20% on Te"}, {"frequency_cm-1": 53, "part_pm_per_V": 0.15, "kinetic_energy": "50% on Te and 41% on Cd"}]}, "r_pm_per_V": {"r63": -4.63, "r41": -4.59}, "electrons_parts_pm_per_V": {"r63": -3.87, "r41": -3.88}, "ions_parts_pm_per_V": {"r63": -0.76, "r41": -0.71}, "refractive_indices_for_light_polarised": {"across c": 2.584, "along c": 2.581}}, "structure": {"cell": {"a": 6.497, "c": 12.993}, "sites": [["Mg", "2a", 0, 0, 0], ["Cd", "2b", 0, 0, 0.5], ["Cd", "4d", 0, 0.5, 0.25], ["Te", "8i", 0.2472, 0.2472, 0.1237]], "relaxed_in": "r²SCAN+rVV10", "starting_structure": "a calculated one from the Alexandria database"}, "ground_state": {"method": "r²SCAN+rVV10", "program": "dft", "energy_above_hull_meV_per_atom": 2, "magnetic_order": "none"}, "notes_on_the_results": {"notes": ["The electrons' response keeps r²SCAN's own gap, which is about 1.7 eV on its k-mesh, though a mesh can miss the band edges. The cell is clamped, as above its acoustic resonances, so the part that a piezoelectric strain adds is left out.", "The product n³r is largest for about the same light and field as r.", "The ratio of n³r to the clamped permittivity along the field is largest for about the same light and field as r."]}, "run_times": {"this_property": ["r²SCAN DFPT Raman tensors and χ⁽²⁾ with their ground state (8 atoms, 4×4×4 k-mesh, 7×7×7 k-mesh for the density and further k-points of its own for the field's response): 8.0 min on 16 vCPUs (AMD EPYC).", "r²SCAN+rVV10 finite-difference Γ-point phonons with their ground state (8 atoms, 75 k-points): 50 s on 16 vCPUs (AMD EPYC).", "r²SCAN DFPT permittivity and Born charges with their ground state (8 atoms, 75 k-points, 7×7×7 k-mesh for the density and further k-points of its own for the field's response): 45 s on 16 vCPUs (AMD EPYC).", "Together these used 2.5 vCPU-hours."]}}